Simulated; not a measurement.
{"formula": "MgSe", "space_group": "Fm-3m", "property": "band gap's change with temperature", "method": {"name": "the non-adiabatic theory of Allen, Heine and Cardona, with r²SCAN's electrons and harmonic phonons from displaced atoms in a supercell, and a learned potential's thermal expansion", "program": "VASP 6.6.1, with our DFT code for the Born charges, the electronic permittivity and the expansion's effect on the gap; UPET 0.3.1 for the learned potentials; phonopy 4.13.0 to test the phonons; and our own scripts for the force constants, the longest polar waves, Fröhlich's estimate and the expansion", "known_error": "In our tests on tetrahedral group IV, III–V and II–VI semiconductors, 12 slopes near 300 K were typically 12% off measurement, mostly too gentle, and 15 zero-point shifts 40% off (most against the values in Miglio et al., arXiv:2011.12765), mostly too large in size, but other crystals may err far more: in LiH the method missed nearly all of the gap's measured fall from 0 to 300 K."}, "notes": ["Each shift, and each change of the cell, is from the static crystal, whose atoms are at rest. A band edge's shift is positive upward in energy. The edges' wave vectors are the ground state's, and a real or warm crystal may order its valleys otherwise. Excitons, spin–orbit coupling and the phonons' anharmonicity are left out.", "The thermal expansion is by the quasi-harmonic approximation to first order, in the learned potential PET-OMAD, on a structure that the potential relaxed and DFT didn't. Its strains are put on the cell that is given, and DFT gives their effect on the gap.", "Such potentials' expansions are typically 10 to 20% off measurement, and sometimes far more.", "The phonons were calculated in one supercell, of 54 atoms and with one wave vector for its electrons, and interpolated to a mesh of 32×32×32, with a correction for longer polar waves.", "A broadening of the levels by 20 meV leaves the polar phonons' part of the slope unsure by about 20%, and usually too steep.", "Fröhlich's binding, αħω, is what the field of the polar phonons alone would give a carrier at its band edge, and is only for comparison. Its mass is the square of the mean of √m over directions and over the edge's bands, a polar phonon's energy from the edge.", "The gap at 300 K is the ground state's gap plus the shift, so it has that gap's error.", "The remaining notes are on the crystal's structure and ground state.", "A real form can lie above another if it is made at high pressure or temperature. DFT can also misrank two forms, as r²SCAN puts rutile above anatase, and hcp Co above bcc.", "The gap in r²SCAN is typically 20 to 30% too narrow, by our tests."], "caution": "Some of these results are doubtful; see the notes after them.", "structure": {"cell": {"a": 5.473}, "sites": [["Mg", "4a", 0, 0, 0], ["Se", "4b", 0.5, 0.5, 0.5]], "relaxed_in": "r²SCAN", "starting_structure": "a measured one from the Crystallography Open Database"}, "values": {"slope_at_300_K_meV_per_K": -0.46, "zero_point_shift_meV": -149, "shift_at_300_K_meV": -231, "change_from_0_to_300_K_meV": -82, "band_gap_at_300_K_in_r²SCAN_eV": 2.24, "by_vibrations_at_a_fixed_lattice": {"slope_at_300_K_meV_per_K": -0.36, "zero_point_shift_meV": -135, "shift_at_300_K_meV": -197}, "by_thermal_expansion": {"slope_at_300_K_meV_per_K": -0.1, "zero_point_shift_meV": -13, "shift_at_300_K_meV": -34}, "valence_edge_at_a_fixed_lattice": {"at": "Γ", "slope_at_300_K_meV_per_K": 0.34, "zero_point_shift_meV": 98, "shift_at_300_K_meV": 162}, "conduction_edge_at_a_fixed_lattice": {"at": "X", "slope_at_300_K_meV_per_K": -0.03, "zero_point_shift_meV": -37, "shift_at_300_K_meV": -35}, "frohlich_coupling": {"hole": 2.2, "electron": 1.2}, "frohlich_binding_meV": {"hole": 85, "electron": 47}, "frohlich_mass_m_e": {"hole": 1.0, "electron": 0.31}, "mean_electronic_permittivity": 5.8, "mean_static_permittivity": 17.1, "mean_polar_phonon_meV": 39, "mean_phonon_meV": 21, "rms_displacement_along_one_axis_pm": {"Mg": {"0 K": 6.2, "300 K": 10.8}, "Se": {"0 K": 4.3, "300 K": 9.1}}, "volume_change_in_a_learned_potential_percent": {"0 K": 0.76, "300 K": 1.96}}, "measured": ["Measured on MgSe (zincblende, F-43m): band gap 4.0 eV.", "Measured on MgSe (zinc blende, F-43m): band gap 4.05 eV (300 K).", "Measured: electronic permittivity 5.9 (rock salt).", "Measured: electronic permittivity 5.95 (rock-salt)."], "ground_state": {"method": "r²SCAN", "program": "our DFT code", "energy_above_hull_meV_per_atom": 11, "band_gap_eV": 2.47, "magnetic_order": "none"}, "notes_on_the_results": {"notes": ["A second learned potential, PET-MAD, gives its own expansion, likewise of a structure that it relaxed, which moves the gap by −12 meV at 0 K and −29 meV at 300 K, with a slope of −0.086 meV/K.", "Halving that mesh moves the shifts at 0 and 300 K by 14 and 2 meV, and the slope by 0.10 meV/K, so they are rough.", "In VASP's runs for the vibrations, the gap between the wave vectors of the ground state's edges is 2.44 eV before any shift.", "The remaining notes are on the crystal's structure and ground state.", "The crystal lies 11 meV per atom above another structure of this formula, one from the Materials Project in space group P6_3mc."]}, "run_times": {"this_property": ["Our DFT code, r²SCAN single point, 8 runs (2 atoms): from 3 s to 5 s (both of those: 1,024 k-points) on 4 vCPUs (AMD EPYC), summing to 32 s.", "Our DFT code, r²SCAN DFPT permittivity and Born charges with their ground state (2 atoms, 6×6×6 k-mesh, further k-points of its own for the field's response): 7 s on 4 vCPUs (AMD EPYC).", "The learned potential PET-OMAD, relaxation, and quasi-harmonic phonons in supercells (2-atom unit cell): 31 s on 4 vCPUs (AMD EPYC).", "Our DFT code, r²SCAN single point with band energies, 7 runs (2 atoms, 6×6×6 k-mesh, bands at 32 k-points): 3 to 5 s each on 4 vCPUs (AMD EPYC), summing to 28 s.", "The learned potential PET-MAD, relaxation, and quasi-harmonic phonons in supercells (2-atom unit cell): 42 s on 4 vCPUs (AMD EPYC)."]}}